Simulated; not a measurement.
{"formula": "Sc8Co2Ru", "space_group": "C2/m", "property": "a calculation that gave no result", "of": {"calculation": "a calculation of field gradients", "settings": {"element": "Sc", "spin_orbit": false}}, "method": {"name": "a calculation of field gradients, for the crystal as relaxed in r²SCAN", "program": "dft"}, "notes": ["The remaining notes are on the crystal's structure and ground state.", "r²SCAN puts the magnetic metals Cr, Fe and Co too low in energy beside many of their compounds, so one that has been made can seem unstable, most of all where that element is among its competing phases."], "caution": "The crystal's structure or ground state is in some doubt; see the notes after the results.", "structure": {"cell": {"a": 7.767, "b": 11.375, "c": 5.225, "beta": 107.35}, "sites": [["Sc", "4g", 0, 0.2198, 0], ["Sc", "4i", 0.3613, 0, 0.1878], ["Sc", "8j", 0.1975, 0.1305, 0.5944], ["Co", "4h", 0, 0.3137, 0.5], ["Ru", "2a", 0, 0, 0]], "relaxed_in": "r²SCAN", "starting_structure": "a calculated one from the Alexandria database"}, "ground_state": {"method": "r²SCAN", "program": "dft", "energy_above_hull_meV_per_atom": 116, "magnetic_order": "antiferromagnetic", "kind_of_order_is_decided_in_this_method": false}, "notes_on_the_results": {"notes": ["The electrons settled in another state when they were calculated again.", "The remaining notes are on the crystal's structure and ground state.", "Another structure of this formula, one from Alexandria in space group C2/m too but with its atoms arranged differently, lies 77 meV per atom below the crystal.", "The magnetic order is undecided, since the lowest states are too close to rank with confidence. DFT often gives a metal weak moments that the real one lacks, so this one's may not be real."]}, "run_times": {"this_calculation": ["r²SCAN single point with electric field gradients, 3 runs (11 atoms, spin-polarised): from 3.6 min (441 k-points) to 11 min (840 k-points) on 16 vCPUs (Intel Xeon), summing to 19 min."]}}